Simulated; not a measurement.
{"series": "Permittivity and gap: rock-salt MO with 4 Zn for M in 16 formula units, with its cations in a quasi-random order, stress-free", "what_changes": "M", "about": "These values are gathered from the members' own records, and the series may have further members that aren't given here. A pair of members is compared in the methods that have both. The methods disagree on it if two put it in opposite orders, each by more than any stated margin, and it's otherwise too close to tell if one is within that margin. Signs are counted likewise. A percentage is null where the mean size is within the margin. Agreement between methods doesn't show that they're right.", "quantities": [{"quantity": "1000 over the mean static permittivity", "methods_and_checks": [{"for": ["Ca"], "about": "DFT in VASP at 0 K, in small ordered cells, from structures that the learned potential PET-MAD proposed. Each functional has its own relaxations. Of the checks against measurements that bear on such cells, r²SCAN+rVV10 passed 2 and missed 1, as the members' records say. It missed the check of changes with doping and alloying. A doped cell is one arrangement in one shape of cell, either of which can decide the sign of a change."}, {"for": ["Mg"], "about": "DFT in VASP at 0 K, in small ordered cells, from structures that the learned potential PET-MAD proposed. Each functional has its own relaxations. Of the checks against measurements that bear on such cells, r²SCAN+rVV10 passed 2 and missed 1, as the members' records say. It missed the check of changes with doping and alloying. A doped cell is one arrangement in one shape of cell, either of which can decide the sign of a change. Measured films of about Mg₁₃Be₃O₁₆ have a permittivity of 18 (Lee and others), nearly twice MgO's, which this method misses: r²SCAN+rVV10 gives about 9.6, against MgO's 9.5."}], "members": [{"member": "Ca", "note": "By formal charges, its ions' shifts give a polarisation in µC/cm² of 6.7 in r²SCAN+rVV10, 10.3 in PBEsol and 7.1 in the LDA. Its own record lists a doubt.", "r²SCAN+rVV10": 34.2, "PBEsol": 38.4, "LDA": 32.0}, {"member": "Mg", "r²SCAN+rVV10": 85.2, "PBEsol": 78.3, "LDA": 84.3}], "agreement": {"margin": 0.7, "all methods": {"on_each_member's_sign": {"agree": 2, "disagree": 0}, "on_each_pair's_order": {"agree": 1, "disagree": 0}}, "PBEsol against r²SCAN+rVV10": {"on_each_member's_sign": {"agree": 2, "disagree": 0}, "on_each_pair's_order": {"agree": 1, "disagree": 0}, "mean_difference": -1.35, "mean_absolute_difference_as_percent_of_the_mean_size": 9.3, "mean_absolute_difference_in_changes_between_members_as_percent_of_their_mean_size": 21.8}, "LDA against r²SCAN+rVV10": {"on_each_member's_sign": {"agree": 2, "disagree": 0}, "on_each_pair's_order": {"agree": 1, "disagree": 0}, "mean_difference": -1.55, "mean_absolute_difference_as_percent_of_the_mean_size": 2.6, "mean_absolute_difference_in_changes_between_members_as_percent_of_their_mean_size": 2.5}}}, {"quantity": "the permittivity between fields of ±1 MV/cm along the most polarisable axis", "methods_and_checks": ["DFT in VASP at 0 K, in small ordered cells, from structures that the learned potential PET-MAD proposed. Each functional has its own relaxations. For such cells it has no check against measurements. A doped cell is one arrangement in one shape of cell, either of which can decide the sign of a change."], "members": [{"member": "Ca", "note": "Its own record lists a doubt.", "PBEsol": 34.4, "LDA": 34.3}, {"member": "Mg", "r²SCAN+rVV10": 11.6, "PBEsol": 12.8, "LDA": 11.9}]}, {"quantity": "the gap, in eV", "methods_and_checks": ["DFT in VASP at 0 K, in small ordered cells, from structures that the learned potential PET-MAD proposed. Each functional has its own relaxations, but for the hybrids and any G₀W₀, which are on the r²SCAN+rVV10 structures. Of the checks against measurements that bear on such cells, HSE06 passed 1 and missed none, as the members' records say. A doped cell is one arrangement in one shape of cell, either of which can decide the sign of a change."], "members": [{"member": "Ca", "note": "Its own record lists a doubt.", "r²SCAN+rVV10": 3.63, "PBEsol": 2.98, "LDA": 3.2, "HSE06": 4.69, "dielectric-dependent hybrid": 5.29}, {"member": "Mg", "r²SCAN+rVV10": 3.88, "PBEsol": 3.02, "LDA": 3.31, "HSE06": 5.05, "dielectric-dependent hybrid": 6.1}], "agreement": {"margin": 0.02, "all methods": {"on_each_member's_sign": {"agree": 2, "disagree": 0}, "on_each_pair's_order": {"agree": 1, "disagree": 0}}, "PBEsol against r²SCAN+rVV10": {"on_each_member's_sign": {"agree": 2, "disagree": 0}, "on_each_pair's_order": {"agree": 1, "disagree": 0}, "mean_difference": -0.755, "mean_absolute_difference_as_percent_of_the_mean_size": 20.1, "mean_absolute_difference_in_changes_between_members_as_percent_of_their_mean_size": 84.0}, "LDA against r²SCAN+rVV10": {"on_each_member's_sign": {"agree": 2, "disagree": 0}, "on_each_pair's_order": {"agree": 1, "disagree": 0}, "mean_difference": -0.5, "mean_absolute_difference_as_percent_of_the_mean_size": 13.3, "mean_absolute_difference_in_changes_between_members_as_percent_of_their_mean_size": 56.0}, "HSE06 against r²SCAN+rVV10": {"on_each_member's_sign": {"agree": 2, "disagree": 0}, "on_each_pair's_order": {"agree": 1, "disagree": 0}, "mean_difference": 1.12, "mean_absolute_difference_as_percent_of_the_mean_size": 29.7, "mean_absolute_difference_in_changes_between_members_as_percent_of_their_mean_size": 44.0}, "dielectric-dependent hybrid against r²SCAN+rVV10": {"on_each_member's_sign": {"agree": 2, "disagree": 0}, "on_each_pair's_order": {"agree": 1, "disagree": 0}, "mean_difference": 1.94, "mean_absolute_difference_as_percent_of_the_mean_size": 51.7, "mean_absolute_difference_in_changes_between_members_as_percent_of_their_mean_size": 224.0}}}]}